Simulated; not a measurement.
{"formula": "YFeSi3", "space_group": "Cmmm", "property": "magnetic ground state among collinear orders", "method": {"name": "r²SCAN", "program": "dft", "known_error": "On metals of V to Ni other than oxides and halides in our tests, it told rightly whether a magnet has a net moment or is an antiferromagnet in 82 of 96, made strong magnets' net moments 14% too large on average, and gave moments to 13 of 22 that have no magnetic order. Its competing phases and elements may have used any of our builds. Put on one zero, their energies agreed within 0.13 meV per atom in nine of ten, but about one magnetic run in fifty ended in another state."}, "notes": ["The moments are spins alone, and a site's is that within a sphere whose radius is about 0.4 of its atom's shortest bond.", "r²SCAN puts the magnetic metals Cr, Fe and Co too low in energy beside many of their compounds, so one that has been made can seem unstable, most of all where that element is among its competing phases.", "Plain r²SCAN's moments in the antiferromagnetic metals that we tested were about right where the measured ones are large, but 1 to 2 μB too high where those are about 2 μB or less. Plain r²SCAN also gives moments, small or large, to many metals that have no magnetic order."], "caution": "Some of these results are doubtful; see the notes after them.", "structure": {"cell": {"a": 3.979, "b": 21.011, "c": 4.012}, "sites": [["Y", "4i", 0, 0.1695, 0], ["Fe", "4j", 0, 0.3926, 0.5], ["Si", "4i", 0, 0.4429, 0], ["Si", "4j", 0, 0.0573, 0.5], ["Si", "4j", 0, 0.2846, 0.5]], "relaxed_in": "r²SCAN", "starting_structure": "a calculated one from the Open Quantum Materials Database"}, "values": {"magnetic_order": "antiferromagnetic", "kind_of_order_is_decided_in_this_method": true, "net_moment_μB_per_formula_unit": 0.0, "site_moments_μB": {"Fe": [1.33, -1.33]}, "list_of_orders": [{"order": "spins opposed in all of the Fe–Fe pairs at 3.94 Å, none at 3.99 Å, none at 4.61 Å and half at 6.32 Å", "energy_meV_per_magnetic_atom": -4.7}, {"order": "parallel spins", "energy_meV_per_magnetic_atom": 0}, {"order": "spins opposed in none of the Fe–Fe pairs at 3.94 Å, all at 3.99 Å, none at 4.61 Å and all at 6.32 Å", "energy_meV_per_magnetic_atom": 0.4}, {"order": "spins opposed in none of the Fe–Fe pairs at 3.94 Å, all at 3.99 Å, none at 4.61 Å and none at 6.32 Å", "energy_meV_per_magnetic_atom": 0.6}, {"order": "the ground state's order (spins opposed in none of the Fe–Fe pairs at 3.94 Å, all at 3.99 Å, all at 4.61 Å and none at 6.32 Å)", "energy_meV_per_magnetic_atom": 1.5}]}, "ground_state": {"method": "r²SCAN", "program": "dft", "energy_above_hull_meV_per_atom": 80}, "notes_on_the_results": {"notes": ["By their coarse meshes of k-points, the list's energies can be several meV off.", "Another structure of this formula, one from Alexandria in space group I4mm, lies 28 meV per atom below the crystal.", "Spins are parallel out to 3.98 Å, and opposed in all of the Fe–Fe pairs at 4.01 Å and in all at 4.51 Å.", "This is the lowest state found from 18 collinear starts. The list's distances and energies, per Fe, are from rougher runs with fewer k-points, on the structure relaxed from parallel spins. With the two compared states relaxed and with the full k-points, this state lies 9.0 meV per Fe below parallel spins. The order that is lowest in the list ends 3.1 meV per Fe above this one. The list leaves out further states, from +6.7 up.", "This order ends lower than in the list, after a relaxation that strains the crystal by up to 1.1%."]}}